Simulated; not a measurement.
{"formula": "RbAl(NH2)4", "space_group": "P4/n", "property": "Seebeck coefficient against doping and temperature", "of": {"carriers": "electrons"}, "method": {"name": "Boltzmann equation at a constant relaxation time, on HSE06's bands with spin–orbit coupling, as our own script fitted them to its levels and r²SCAN's", "program": "The DFT code and BoltzTraP2 26.3.1", "known_error": "In our only tests with gaps over 1 eV in r²SCAN, on three oxides and TiCoSb, whose gaps reach 2.2 eV, it fell short of all 14 measured coefficients, typically by a third."}, "notes": ["BoltzTraP2 interpolated the bands from 94 k-points that symmetry leaves distinct, and misses further points near the edges by about 1 meV.", "Each mass is that of one parabolic band with as many electrons and the same conductivity or Seebeck coefficient.", "The values without an axis are for grains of all orientations side by side.", "While one sign of carrier conducts, the coefficient depends on how the relaxation time changes with energy, and not on its length. The second set of values has scattering in proportion to the density of states, which in doped crystals missed measurements by more, nearly always falling short, and sometimes had the wrong sign.", "The highest power factor is sought among the dopings of 10¹⁷ to 10²¹ per cm³ that give the coefficient the carriers' own sign, and leave the Fermi level within 0.5 eV of the gap.", "Doping only moves the Fermi level in the static crystal's bands, which is crude at 10²¹ per cm³. Phonon drag and polarons are left out, and whether the crystal can be so doped or so heated isn't calculated.", "The remaining notes are on the crystal's structure and ground state.", "The gap in r²SCAN+rVV10 is typically 20 to 30% too narrow, by our tests."], "caution": "Some of these results are doubtful; see the notes after them.", "values": {"net_doping_per_cm3": [1e+18, 1e+19, 1e+20, 1e+21], "seebeck_coefficient_microvolt_per_K": {"300 K": [-384, -195, -59, null], "600 K": [-474, -279, -111, null], "900 K": [-528, -331, -151, null]}, "seebeck_coefficient_with_scattering_by_density_of_states_microvolt_per_K": {"300 K": [-335, -153, -37, null], "600 K": [-425, -233, -76, null], "900 K": [-478, -282, -109, null]}, "seebeck_coefficient_by_axis_microvolt_per_K": {"a": {"300 K": [-384, -195, -59, null], "600 K": [-474, -279, -111, null], "900 K": [-528, -331, -151, null]}, "c": {"300 K": [-384, -195, -60, null], "600 K": [-474, -280, -111, null], "900 K": [-528, -332, -151, null]}}, "conductivity_over_relaxation_time_1e18_per_ohm_m_s": {"300 K": [0.065, 0.65, 6.2, null], "600 K": [0.063, 0.63, 6.1, null], "900 K": [0.062, 0.61, 6.0, null]}, "conductivity_over_relaxation_time_by_axis_1e18_per_ohm_m_s": {"a": {"300 K": [0.066, 0.66, 6.2, null], "600 K": [0.064, 0.64, 6.2, null], "900 K": [0.063, 0.62, 6.1, null]}, "c": {"300 K": [0.063, 0.62, 6.0, null], "600 K": [0.061, 0.61, 5.9, null], "900 K": [0.06, 0.6, 5.8, null]}}, "fermi_level_above_the_conduction_band_bottom_eV": {"300 K": [-0.05, 0.02, 0.18, null], "600 K": [-0.15, -0.03, 0.16, null], "900 K": [-0.28, -0.1, 0.14, null]}, "conductivity_mass_in_electron_masses": {"300 K": [0.43, 0.44, 0.46, null], "600 K": [0.45, 0.45, 0.46, null], "900 K": [0.46, 0.46, 0.47, null]}, "seebeck_mass_in_electron_masses": {"300 K": [0.43, 0.43, 0.43, null], "600 K": [0.43, 0.43, 0.44, null], "900 K": [0.43, 0.44, 0.44, null]}, "highest_power_factor_over_relaxation_time_1e10_W_per_m_K2_s": {"300 K": 2.7, "600 K": 7.6, "900 K": 14}, "doping_at_that_power_factor_per_cm3": {"300 K": 3e+19, "600 K": 7e+19, "900 K": 1e+20}, "seebeck_coefficient_at_that_power_factor_microvolt_per_K": {"300 K": -130, "600 K": -132, "900 K": -135}, "gap_of_these_bands_eV": 4.78}, "structure": {"origin_choice": 2, "cell": {"a": 7.181, "c": 5.164}, "sites": [["Rb", "2c", 0.25, 0.25, 0.232], ["Al", "2a", 0.25, 0.75, 0], ["N", "8g", 0.0788, 0.6523, 0.2308], ["H", "8g", 0.0381, 0.4236, 0.8008], ["H", "8g", 0.0665, 0.7141, 0.4066]], "relaxed_in": "r²SCAN+rVV10", "starting_structure": "a measured one from the Crystallography Open Database"}, "ground_state": {"method": "r²SCAN+rVV10", "program": "dft", "energy_above_hull_meV_per_atom": 0, "magnetic_order": "none"}, "notes_on_the_results": {"notes": ["The bands are r²SCAN's, corrected by a fit to HSE06's own levels at 54 k-points. Near the edges the fit misses a point that is left out of it by about 1 meV, on average.", "The bands have a gap of 4.78 eV, against a gap of 3.90 eV in r²SCAN with spin–orbit coupling.", "Within 0.3 eV of their bottom, the conduction bands have minima at Γ (one valley).", "A null Seebeck coefficient at one doping is where the Fermi level would lie over 0.5 eV beyond the gap, which wasn't calculated.", "The remaining notes are on the crystal's structure and ground state.", "Its volume ends 10% smaller than in the measured structure from which it began. The calculation leaves out thermal and zero-point expansion."]}, "run_times": {"this_property": ["r²SCAN single point (28 atoms, 48 k-points): 7 s on 4 vCPUs (AMD EPYC).", "r²SCAN single point (28 atoms, 144 k-points): 6 s on 16 vCPUs (AMD EPYC).", "r²SCAN single point with band energies (28 atoms, 48 k-points, bands at 58 k-points): 8 s on 16 vCPUs (AMD EPYC).", "r²SCAN single point with band energies (28 atoms, 48 k-points, bands at 8 k-points): 8 s on 4 vCPUs (AMD EPYC).", "r²SCAN+SOC single point with band energies, 4 runs (28 atoms, 48 k-points): from 9 s (bands at 7 k-points) to 19 s (bands at 71 k-points) on 16 vCPUs (AMD EPYC), summing to 55 s.", "Gaussian-process model of a hybrid's correction to the bands, 3 runs: 1 s each on 4 vCPUs (Intel Xeon), summing to 3 s.", "HSE06+SOC single point with band energies, 2 runs (28 atoms, 16 k-points, light settings): 62 s (bands at 27 k-points) and 74 s (bands at 20 k-points) on 16 vCPUs (AMD EPYC).", "BoltzTraP2, band interpolation and Boltzmann transport (28 atoms, 9 bands, 94 irreducible k-points): 4 s on 4 vCPUs (Intel Xeon).", "BoltzTraP2, band interpolation and search for valleys (28 atoms, 9 bands, 94 irreducible k-points): 2 s on 4 vCPUs (Intel Xeon).", "Together these used 56 vCPU-minutes."]}}